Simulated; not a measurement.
{"series": "Splitting the dimer of MH2Me, in the gas", "what_changes": "the central atom, M", "about": "These values are gathered from the members' own records, and the series may have further members that aren't given here. A pair of members is compared in the methods that have both. The methods disagree on it if two put it in opposite orders, each by more than any stated margin, and it's otherwise too close to tell if one is within that margin. Signs are counted likewise. A percentage is null where the mean size is within the margin. Agreement between methods doesn't show that they're right.", "quantities": [{"quantity": "the reaction's enthalpy at 298 K, in kJ/mol", "methods_and_checks": ["Single points, in Gaussian bases, on PBE0-D3(BJ) structures, with shared vibrational and spin–orbit terms. CCSD(T) is in a triple-zeta basis, with MP2's correction to quadruple zeta. A member may never have been made. The check that follows covers only the members that are marked as within it. On 20 measured enthalpies of splitting dimers (halides of Li, Na, K, Al, Ga, In, Sn and Fe, and Al2Me6), ωB97M-V is off by a mean of 5 kJ/mol (3.1%), and passes the marks that were set beforehand."], "members": [{"member": "BH2Me", "note": "The dimer is bridged by 2 H.", "ωB97M-V": 130.9, "PBE0-D3(BJ)": 154.1, "r²SCAN-D4": 147.5, "ωB97M(2)": 134.8, "CCSD(T)": 132.4}, {"member": "AlH2Me", "note": "The dimer is bridged by 2 H.", "ωB97M-V": 140.3, "PBE0-D3(BJ)": 154.7, "r²SCAN-D4": 157.6, "ωB97M(2)": 142.2, "CCSD(T)": 145.2}, {"member": "GaH2Me", "note": "The dimer is bridged by 2 H.", "ωB97M-V": 95.1, "PBE0-D3(BJ)": 108.3, "r²SCAN-D4": 114.0, "ωB97M(2)": 102.0, "CCSD(T)": 105.4}, {"member": "InH2Me", "note": "The dimer is bridged by 2 H.", "ωB97M-V": 92.1, "PBE0-D3(BJ)": 100.0, "r²SCAN-D4": 104.5, "ωB97M(2)": 98.7, "CCSD(T)": 99.0}], "agreement": {"margin": 4.0, "all methods": {"on_each_member's_sign": {"agree": 4, "disagree": 0}, "on_each_pair's_order": {"agree": 4, "disagree": 0, "too_close_to_tell": 2}}, "PBE0-D3(BJ) against ωB97M-V": {"on_each_member's_sign": {"agree": 4, "disagree": 0}, "on_each_pair's_order": {"agree": 4, "disagree": 0, "too_close_to_tell": 2}, "mean_difference": 14.7, "mean_absolute_difference_as_percent_of_the_mean_size": 12.8, "mean_absolute_difference_in_changes_between_members_as_percent_of_their_mean_size": 26.1}, "r²SCAN-D4 against ωB97M-V": {"on_each_member's_sign": {"agree": 4, "disagree": 0}, "on_each_pair's_order": {"agree": 5, "disagree": 0, "too_close_to_tell": 1}, "mean_difference": 16.3, "mean_absolute_difference_as_percent_of_the_mean_size": 14.2, "mean_absolute_difference_in_changes_between_members_as_percent_of_their_mean_size": 11.2}, "ωB97M(2) against ωB97M-V": {"on_each_member's_sign": {"agree": 4, "disagree": 0}, "on_each_pair's_order": {"agree": 5, "disagree": 0, "too_close_to_tell": 1}, "mean_difference": 4.82, "mean_absolute_difference_as_percent_of_the_mean_size": 4.2, "mean_absolute_difference_in_changes_between_members_as_percent_of_their_mean_size": 9.8}, "CCSD(T) against ωB97M-V": {"on_each_member's_sign": {"agree": 4, "disagree": 0}, "on_each_pair's_order": {"agree": 5, "disagree": 0, "too_close_to_tell": 1}, "mean_difference": 5.9, "mean_absolute_difference_as_percent_of_the_mean_size": 5.1, "mean_absolute_difference_in_changes_between_members_as_percent_of_their_mean_size": 15.7}}}]}